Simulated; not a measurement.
{"formula": "Sn", "space_group": "Fd-3m", "property": "the elastic constants, and the bulk, shear and Young's moduli", "method": {"name": "small strains, starting from the crystal as relaxed in vdW-DF-cx", "program": "VASP 6.6.1", "run_in": "vdW-DF-cx", "as_run": ["VASP strained the relaxed crystal, in vdW-DF-cx."], "in_general": "The cell is strained slightly along each independent direction, its atoms are relaxed, and the elastic constants are read from the stresses, in the ground state's own method and magnetic order. The moduli are Hill's means for a dense polycrystal at 0 K. They say how a perfect crystal gives at first, and nothing of when it yields or breaks. Our DFT code, VASP or ABINIT gives the forces and stresses, and our own scripts fit the constants to them. Outside our DFT code they also relax the atoms, and they correct VASP's stress for its cutoff."}, "notes": ["VASP strained the relaxed crystal, in vdW-DF-cx."], "structure": {"origin_choice": 2, "cell": {"a": 6.551}, "sites": [["Sn", "8a", 0.125, 0.125, 0.125]], "relaxed_in": "vdW-DF-cx", "starting_structure": "a measured one from the Crystallography Open Database"}, "values": {"bulk_modulus_in_GPa": 41, "shear_modulus_in_GPa": 21, "Young's_modulus_in_GPa": 54}, "notes_on_the_results": {"notes": ["Elastic constants in GPa (atoms relaxed under strains of about 2%): C₁₁ = 60.3, C₁₂ = 30.9, C₄₄ = 27.1.", "A polycrystal, by Hill's mean: bulk modulus 40.7 GPa, shear modulus 21.2 GPa, Young's modulus 54.2 GPa, Poisson's ratio 0.28."]}, "run_times": {"this_calculation": ["The learned potential PET-OMat, finite-difference Hessian to precondition DFT's relaxation, 2 runs (2 atoms): 12 to 13 s each on 4 vCPUs (AMD EPYC).", "VASP, vdW-DF-cx relaxation in a fixed cell for the elastic constants, 2 runs (2 atoms, 18×18×18 k-mesh, 3 steps): 4.6 to 5.3 min each on 16 vCPUs (AMD EPYC).", "Together these used 2.7 vCPU-hours."]}}